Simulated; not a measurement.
{"formula": "Rb3Ta(O2)4", "space_group": "I-42m", "property": "band gap", "method": {"name": "HSE06, without phonons or spin–orbit coupling, but for the values that name the coupling", "program": "dft"}, "notes": ["The change that spin–orbit coupling makes to the gap is from HSE06 made self-consistent with it.", "Coordinates of k are in the reciprocal axes of the conventional cell."], "values": {"band_gap_eV": 5.45, "gap_type": "indirect", "valence_top_at": "zone-boundary point k = (0.5, 0.5, 0)", "conduction_bottom_at": "zone-boundary point k = (0, 0, 1)", "least_direct_gap_eV": 5.62, "least_direct_gap_at": "zone-boundary point k = (0, 0, 1)", "band_gap_with_spin_orbit_eV": 5.45, "least_direct_gap_with_spin_orbit_eV": 5.61}, "structure": {"cell": {"a": 7.096, "c": 7.977}, "sites": [["Rb", "2a", 0, 0, 0], ["Rb", "4d", 0, 0.5, 0.25], ["Ta", "2b", 0, 0, 0.5], ["O", "8i", 0.135, 0.135, 0.3153], ["O", "8i", 0.2045, 0.2045, 0.4809]], "relaxed_in": "r²SCAN", "starting_structure": "a calculated one from the Materials Project"}, "ground_state": {"method": "r²SCAN", "program": "dft", "energy_above_hull_meV_per_atom": 96, "band_gap_eV": 3.93, "band_gap_with_spin_orbit_eV": 3.92, "magnetic_order": "none"}, "notes_on_the_results": {"on_the_method": {"known_error": "In our tests on 35 oxides of early transition metals to which it gave over 4 eV, HSE06's gap was always wider than the measured one, mostly an edge of absorption, by 1.0 eV on average."}}, "run_times": {"this_property": ["HSE06 single point with band energies, 2 runs (12 atoms, 3×3×3 k-mesh): 10 s (bands at 2 k-points) and 12 s (bands at 4 k-points) on 16 vCPUs (AMD EPYC).", "HSE06+SOC single point with band energies (12 atoms, 3×3×3 k-mesh, bands at 2 k-points): 63 s on 16 vCPUs (AMD EPYC).", "Together these used 23 vCPU-minutes."]}}